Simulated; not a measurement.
{"formula": "MgP4O6Cl10", "space_group": "P-1", "property": "refractive index and optical absorption", "method": {"name": "r²SCAN+rVV10 by independent particles, moved to HSE06's gap, without excitons, local fields, phonons or spin–orbit coupling", "program": "dft", "known_error": "In our tests on 54 crystals with direct gaps over 1.2 eV, it missed the refractive index measured below the gap by 3% on average, while Abbe numbers were about a quarter too high, and absorption near the edge was often only half the measured."}, "notes": ["Local fields would lower the index and the absorption most for light polarised perpendicular to its chains.", "The remaining notes are on the crystal's structure and ground state.", "The gap in r²SCAN+rVV10 is typically 20 to 30% too narrow, by our tests."], "structure": {"cell": {"a": 9.792, "b": 10.677, "c": 11.229, "alpha": 110.49, "beta": 94.04, "gamma": 117.8}, "sites": [["Mg", "2i", 0.2421, 0.0161, 0.4456], ["P", "2i", 0.0163, 0.157, 0.4143], ["P", "2i", 0.0943, 0.2921, 0.8238], ["P", "2i", 0.3832, 0.7644, 0.3548], ["P", "2i", 0.4476, 0.1715, 0.2506], ["O", "2i", 0.0206, 0.8387, 0.3016], ["O", "2i", 0.142, 0.9632, 0.586], ["O", "2i", 0.169, 0.1699, 0.4626], ["O", "2i", 0.3072, 0.8549, 0.4085], ["O", "2i", 0.3216, 0.057, 0.2842], ["O", "2i", 0.4571, 0.1913, 0.5729], ["Cl", "2i", 0.0064, 0.87, 0.778], ["Cl", "2i", 0.0463, 0.254, 0.9813], ["Cl", "2i", 0.0453, 0.3711, 0.5106], ["Cl", "2i", 0.1025, 0.4913, 0.8578], ["Cl", "2i", 0.2319, 0.5372, 0.3168], ["Cl", "2i", 0.3174, 0.3408, 0.8357], ["Cl", "2i", 0.3422, 0.8119, 0.7099], ["Cl", "2i", 0.3896, 0.1156, 0.0574], ["Cl", "2i", 0.3889, 0.7478, 0.168], ["Cl", "2i", 0.4949, 0.3891, 0.3408]], "relaxed_in": "r²SCAN+rVV10", "starting_structure": "a measured one from the Crystallography Open Database"}, "values": {"refractive_index_at_long_wavelengths": 1.64, "electronic_permittivity": 2.69, "refractive_index_at_589_nm": 1.66, "refractive_index_at_589_nm_by_polarisation": {"nearly perpendicular to the bc plane": 1.64, "at 9° from b": 1.67, "at 12° from c": 1.67}, "birefringence_at_long_wavelengths": 0.031, "birefringence_at_589_nm": 0.033, "abbe_number": 52, "onset_of_direct_absorption_at_1_per_μm_eV": 5.84, "onset_above_band_gap_eV": 0.35, "onset_of_direct_absorption_at_10_per_μm_eV": 7.21, "direct_absorption_at_589_nm_per_μm": 0, "efficiency_of_an_ideal_solar_cell_0.5_μm_thick_by_direct_absorption_percent": 0.0}, "ground_state": {"method": "r²SCAN+rVV10", "program": "dft", "energy_above_hull_meV_per_atom": 0, "magnetic_order": "none"}, "notes_on_the_results": {"notes": ["Every transition is moved up by 1.15 eV, which makes the least direct gap 5.49 eV, as in HSE06. That is also its band gap.", "The transition across r²SCAN+rVV10's least direct gap, at Γ, is forbidden or nearly so: its Kane energy 2|p|²/m is under 0.01 eV. The first transition at that point whose mean Kane energy is 1 eV or more lies 2.45 eV higher.", "Direct absorption that is under 1 per μm, but can still matter in a thick piece, begins at the least direct gap of 5.49 eV.", "Some polarisation reaches 1 per μm at 5.68 eV, and at 5.91 eV all of them do, a spread of 0.23 eV. The first polarisation lies at 48° from a and the last at 33° from b, 77° apart. In between, the strongest absorption falls back to 0.49 per μm, at 5.76 eV.", "Up to 12 eV, the mean ε₂, smoothed by 0.1 eV, has peaks of 2.7 at 8.2 eV, 3.8 at 10.4 eV and 5.3 at 11.5 eV.", "The onsets share the error of HSE06's gap. In our tests on crystals other than halides to which it gave 4 to 6 eV, HSE06 missed 14 measured band gaps by 0.4 eV on average, nearly always too narrow, and 28 edges of absorption by as much, either way."]}, "run_times": {"this_property": ["HSE06 single point with band energies (42 atoms, 8 k-points, bands at 4 k-points): 44 s on 32 vCPUs (AMD EPYC).", "r²SCAN+rVV10 single point with independent-particle optics (42 atoms, 3×3×3 k-mesh, 310 bands, k·p interpolation between the k-points): 76 s on 16 vCPUs (AMD EPYC).", "r²SCAN+rVV10 single point with independent-particle optics (42 atoms, 3×3×3 k-mesh, 1 k-point for the optics, 89 empty bands): 58 s on 16 vCPUs (AMD EPYC).", "Together these used 59 vCPU-minutes."]}}